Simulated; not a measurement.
{"formula": "NiCr2Te6", "space_group": "P-31m", "property": "altermagnetism and spin splitting", "method": {"name": "r²SCAN+rVV10", "program": "dft", "known_error": "Its classing of a given order agreed with a second analysis for all 137 antiferromagnets in our tests, so it is as sure as the calculated order and structure."}, "notes": ["These values belong to the calculated collinear order, which may well not be the real one, and another order would have others.", "The values leave out spin–orbit coupling.", "The remaining notes are on the crystal's structure and ground state.", "r²SCAN+rVV10 can give a metal moments that are too large, or that the real one lacks, and can choose the wrong order."], "structure": {"cell": {"a": 6.731, "c": 5.836}, "sites": [["Ni", "1a", 0, 0, 0], ["Cr", "2c", "1/3", "2/3", 0], ["Te", "6k", 0.3222, 0, 0.2447]], "relaxed_in": "r²SCAN+rVV10", "starting_structure": "a calculated one from the Alexandria database"}, "values": {"is_altermagnet": false, "largest_spin_moment_within_a_sphere_μB": 3.03}, "ground_state": {"method": "r²SCAN+rVV10", "program": "dft", "energy_above_hull_meV_per_atom": 39, "magnetic_order": "antiferromagnetic"}, "notes_on_the_results": {"notes": ["In the calculated order, spins are parallel out to 3.89 Å, and opposed in all of the Cr–Cr pairs at 5.84 Å and in none at 6.73 Å. The real crystal's pattern can be another.", "It isn't an altermagnet, since a translation takes one spin's atoms to the other's, which makes the two spins' bands the same at every k-point. None of the orders that were searched is one."]}}